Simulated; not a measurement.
{"material": "amorphous Si₈₅Sr₁₅ oxynitride with 62% N", "family": "silicate glasses and oxynitrides", "design": {"base": "Si", "second": "Sr", "second_percent": 15, "third": null, "third_percent": 0, "fourth": null, "fourth_percent": 0, "nitrogen": 62}, "nominal_atomic_percent": {"N": 36.3, "O": 22.25, "Si": 35.24, "Sr": 6.22}, "method": "One cell of this glass, which learned potentials quenched from the melt and DFT then relaxed. One cell's values scatter about the glass's. Springs kept the hot anions from pairing. So fast a quench leaves more disorder than a real glass has, and the composition may really crystallise or unmix. VASP then calculated the cells in r²SCAN+rVV10 at one k-point, without spin. A cell counts as relaxed if no force is over 0.15 eV/Å. A learned potential proposes how the ions follow a strain or a field, and directions in which it slides are pinned. That can leave one cell's modulus a fifth too high. The moduli are Voigt's averages, an upper bound. Neighbours are counted within 1.32 times the cation's usual distance to its three nearest anions, and their means are over the cations. The mean bond length averages each kind of bond's median. The formation energy is from the elements' crystals and molecules, whose runs had their own cutoff and k-meshes, with no correction. The electrons' responses are plain r²SCAN's. The spectrum is of independent electrons on a finer mesh, with the empty bands raised by HSE06's shift. Tauc's line is fitted where α is 30,000 to 200,000 per cm, and no gap is given where it ends well below the cells' lowest transitions. The index is at 633 nm, from ε∞ in a finite field, with that spectrum's dispersion.", "check_against_measurements": {"summary": "Against measurements on dense films and bulk glasses of oxides and oxynitrides, this method's mean error, and its root-mean-square error in a change, were: density 1% low and 5% (45 cases); Young's modulus 18% low and 21% (29 cases); index 1% high and 3% (34 cases); dielectric constant κ 3% low and 37% (76 cases); Tauc gap 13% low and 23% (31 cases, and 1 with no value). Over amorphous materials of all sorts, they were 1% high and 2% for 50 bond lengths, and 1% high and 13% for 53 coordination numbers. No formation energy or thermal conductivity was compared.", "properties": {"density": {"bar": "met", "least_change_taken_as_resolved": "12%"}, "Young's modulus": {"bar": "missed, with an error in a change of 21% (23% among films), against a bar of 11% and 64% for predicting no change", "least_change_taken_as_resolved": "26%"}, "refractive index": {"bar": "missed, with an error in a change of 4.1% among films, against a bar of 3.5% and 19% for predicting no change", "least_change_taken_as_resolved": "7%"}, "dielectric constant κ": {"bar": "missed, with an error in a change of 37% (45% among films), against a bar of 15% and 90% for predicting no change", "least_change_taken_as_resolved": "45%"}, "Tauc gap": {"bar": "missed, with an error in a change of 23%, against a bar of 9% and 39% for predicting no change", "least_change_taken_as_resolved": "26%"}, "mean bond length": {"bar": "missed, with an error in a change of 2.7% among films, against a bar of 2% and 22% for predicting no change", "least_change_taken_as_resolved": "4%"}, "mean coordination number": {"bar": "missed, with an error in a change of 13% (15% among films), against a bar of 10% and 69% for predicting no change", "least_change_taken_as_resolved": "17%"}}}, "atoms_in_the_cell": {"N": 36, "O": 22, "Si": 35, "Sr": 6}, "density_g_per_cm3": 3.258, "youngs_modulus_gpa": 170.704, "mean_coordination": 4.537, "mean_bond_length_angstrom": 1.953, "formation_energy_ev_per_atom": -1.852, "static_dielectric_constant": 8.198, "refractive_index": 1.867, "tauc_gap_ev": 4.975, "bulk_modulus_gpa": 113.716, "shear_modulus_gpa": 68.292, "electronic_dielectric_constant": 3.404, "hse06_gap_between_levels_at_gamma_ev": 4.554, "failures": [], "structure_from_the_learned_potential": {"cubic_cell_side_angstrom": 10.661, "positions_angstrom": {"N": [[0.275, 10.424, 9.511], [8.638, 6.39, 6.324], [0.302, 1.843, 5.879], [9.987, 2.308, 8.679], [7.024, 5.235, 2.422], [9.822, 5.498, 8.933], [8.3, 1.058, 6.287], [0.815, 8.365, 2.838], [2.008, 5.838, 4.056], [10.406, 4.385, 5.16], [7.494, 10.395, 4.322], [1.351, 10.056, 6.952], [6.875, 7.599, 3.989], [3.262, 4.371, 1.943], [9.074, 6.672, 0.93], [2.87, 6.662, 0.308], [0.391, 7.631, 10.317], [1.32, 10.491, 3.999], [2.038, 1.365, 9.093], [3.506, 8.977, 1.966], [9.102, 9.022, 2.745], [7.303, 8.884, 6.489], [2.538, 8.944, 9.196], [8.952, 3.807, 1.979], [0.742, 3.48, 3.11], [4.786, 10.541, 8.679], [4.58, 0.678, 0.887], [6.873, 2.226, 3.334], [3.066, 3.556, 7.412], [8.778, 3.638, 7.055], [9.88, 9.393, 5.391], [9.891, 6.181, 3.213], [0.191, 2.01, 0.713], [0.622, 4.924, 0.74], [2.748, 4.138, 9.819], [9.881, 8.308, 8.029]], "O": [[7.807, 4.333, 4.672], [9.392, 1.793, 3.868], [6.024, 6.438, 6.226], [5.132, 2.216, 6.122], [2.86, 1.287, 5.767], [8.803, 9.367, 10.519], [6.801, 0.998, 9.885], [4.88, 8.257, 10.277], [4.729, 5.713, 3.888], [7.8, 3.838, 9.621], [4.625, 2.367, 9.414], [4.667, 8.196, 7.633], [0.979, 7.466, 6.03], [4.269, 0.13, 3.539], [5.293, 6.962, 1.697], [6.338, 9.574, 2.086], [2.999, 8.376, 4.582], [3.397, 6.369, 6.229], [2.041, 6.331, 8.464], [3.39, 3.541, 4.55], [4.582, 5.634, 8.337], [7.568, 6.968, 8.79]], "Si": [[1.954, 7.421, 9.706], [1.414, 0.55, 5.652], [7.279, 7.373, 5.746], [9.142, 3.896, 8.744], [2.311, 7.032, 5.225], [10.301, 6.075, 10.503], [8.89, 4.784, 5.797], [7.418, 9.089, 3.226], [10.618, 3.448, 1.532], [0.198, 8.753, 6.669], [3.365, 4.855, 3.531], [10.507, 9.488, 3.774], [10.092, 8.981, 9.688], [4.203, 9.048, 8.974], [3.084, 2.683, 8.964], [1.731, 10.378, 8.632], [7.543, 3.72, 3.148], [4.724, 6.682, 7.088], [4.778, 10.249, 2.11], [4.039, 7.713, 0.968], [5.957, 6.394, 3.091], [0.469, 5.142, 3.818], [10.03, 7.609, 2.217], [8.722, 5.496, 2.108], [3.647, 2.752, 5.968], [10.57, 2.795, 4.477], [2.334, 9.108, 3.244], [0.381, 1.478, 9.801], [3.011, 5.01, 8.374], [5.174, 0.896, 10.018], [8.311, 10.011, 5.8], [7.85, 1.393, 4.401], [9.609, 2.079, 6.975], [2.421, 4.974, 0.643], [8.958, 6.779, 8.009]], "Sr": [[8.264, 0.994, 1.067], [6.575, 2.523, 7.898], [2.851, 1.903, 2.393], [7.114, 9.319, 8.937], [6.395, 5.645, 10.355], [4.945, 10.383, 5.805]]}}, "structure_relaxed_by_dft": {"cubic_cell_side_angstrom": 10.642, "positions_angstrom": {"N": [[0.3, 10.402, 9.524], [8.624, 6.385, 6.316], [0.3, 1.871, 5.898], [9.965, 2.294, 8.696], [7.023, 5.23, 2.427], [9.805, 5.491, 8.93], [8.283, 1.054, 6.292], [0.866, 8.442, 2.832], [2.015, 5.838, 4.033], [10.376, 4.388, 5.156], [7.456, 10.381, 4.328], [1.337, 10.05, 6.948], [6.858, 7.594, 3.98], [3.263, 4.348, 1.921], [9.063, 6.686, 0.939], [2.894, 6.603, 0.245], [0.408, 7.618, 10.319], [1.292, 10.54, 4.035], [2.046, 1.363, 9.079], [3.489, 8.89, 1.874], [9.094, 9.038, 2.743], [7.264, 8.867, 6.491], [2.547, 8.916, 9.167], [8.944, 3.822, 1.979], [0.746, 3.482, 3.118], [4.785, 10.533, 8.661], [4.525, 0.692, 0.9], [6.847, 2.217, 3.32], [3.081, 3.548, 7.376], [8.765, 3.631, 7.062], [9.846, 9.377, 5.389], [9.905, 6.208, 3.209], [0.22, 2.012, 0.733], [0.621, 4.912, 0.737], [2.714, 4.117, 9.773], [9.869, 8.295, 8.032]], "O": [[7.783, 4.319, 4.676], [9.371, 1.808, 3.873], [6.015, 6.405, 6.2], [5.155, 2.188, 6.092], [2.869, 1.285, 5.788], [8.799, 9.353, 10.519], [6.787, 0.975, 9.931], [4.9, 8.214, 10.211], [4.716, 5.712, 3.867], [7.784, 3.821, 9.62], [4.631, 2.372, 9.404], [4.663, 8.196, 7.571], [0.976, 7.465, 6.002], [3.949, 10.566, 3.475], [5.314, 6.93, 1.658], [6.285, 9.577, 2.115], [3.033, 8.39, 4.6], [3.384, 6.354, 6.209], [2.006, 6.31, 8.416], [3.399, 3.523, 4.523], [4.567, 5.637, 8.324], [7.545, 6.944, 8.779]], "Si": [[1.955, 7.395, 9.665], [1.403, 0.579, 5.668], [7.268, 7.36, 5.738], [9.13, 3.89, 8.749], [2.313, 7.042, 5.194], [10.277, 6.071, 10.502], [8.867, 4.777, 5.8], [7.408, 9.085, 3.223], [10.601, 3.456, 1.544], [0.188, 8.744, 6.656], [3.36, 4.845, 3.51], [10.507, 9.505, 3.78], [10.094, 8.962, 9.69], [4.205, 9.029, 8.93], [3.089, 2.679, 8.933], [1.743, 10.357, 8.619], [7.53, 3.714, 3.142], [4.716, 6.667, 7.058], [4.699, 10.16, 2.039], [4.047, 7.646, 0.913], [5.952, 6.387, 3.078], [0.468, 5.152, 3.827], [10.069, 7.643, 2.213], [8.719, 5.517, 2.124], [3.67, 2.745, 5.944], [10.558, 2.802, 4.485], [2.458, 9.247, 3.267], [0.401, 1.473, 9.798], [2.993, 5.0, 8.334], [5.157, 0.896, 10.019], [8.279, 9.991, 5.802], [7.824, 1.395, 4.4], [9.589, 2.075, 6.986], [2.413, 4.947, 0.622], [8.942, 6.764, 8.002]], "Sr": [[8.304, 0.941, 1.092], [6.582, 2.47, 7.899], [2.77, 1.901, 2.329], [7.107, 9.289, 8.944], [6.367, 5.594, 10.334], [4.902, 10.32, 5.804]]}}, "run_times": ["melt and quench on the learned potential PET-MAD-S 1.6 (with VASP's single points, to correct its pressure), 6 runs (99 to 101 atoms): 4,433 to 7,706 s each on 4 vCPUs (AMD EPYC, Intel Xeon).", "r²SCAN+rVV10 relaxation in VASP, 6 runs (99 to 101 atoms): 274 to 1,315 s each on 16 vCPUs (AMD EPYC, Intel Xeon).", "r²SCAN response to a field in VASP, 4 runs (99 atoms): 611 to 1,032 s each on 16 vCPUs (AMD EPYC, Intel Xeon).", "r²SCAN+rVV10 force constants in VASP, 4 runs (99 atoms): 481 to 668 s each on 16 vCPUs (AMD EPYC, Intel Xeon).", "r²SCAN+rVV10 elastic constants in VASP, 6 runs (99 to 101 atoms): 609 to 960 s each on 16 vCPUs (AMD EPYC, Intel Xeon).", "HSE06 levels in VASP, 4 runs (99 atoms): 109 to 138 s each on 16 vCPUs (AMD EPYC, Intel Xeon).", "r²SCAN optical spectrum in VASP, 4 runs (99 atoms): 340 to 716 s each on 16 vCPUs (AMD EPYC, Intel Xeon)."]}